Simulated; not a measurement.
{"formula": "Rb3AuO", "space_group": "Pm-3m", "property": "Seebeck coefficient against doping and temperature", "of": {"carriers": "electrons"}, "method": {"name": "Boltzmann equation at a constant relaxation time, on HSE06's bands with spin–orbit coupling, as our own script fitted them to its levels and r²SCAN's", "program": "The DFT code and BoltzTraP2 26.3.1", "known_error": "In our tests on 16 doped crystals with gaps under 1 eV in r²SCAN, it missed 66 measured coefficients by 20 μV/K in the median, and nine in ten by under 70."}, "notes": ["BoltzTraP2 interpolated the bands from 195 k-points that symmetry leaves distinct, and misses further points near the edges by about 1 meV.", "Each mass is that of one parabolic band with as many electrons and the same conductivity or Seebeck coefficient. Those are of the electrons alone, and count the undoped crystal's own among them.", "While one sign of carrier conducts, the coefficient depends on how the relaxation time changes with energy, and not on its length. The second set of values has scattering in proportion to the density of states, which in doped crystals missed measurements by more, nearly always falling short, and sometimes had the wrong sign.", "The highest power factor is sought among the dopings of 10¹⁷ to 10²¹ per cm³ that give the coefficient the carriers' own sign, and leave the Fermi level within 0.5 eV of the gap.", "Doping only moves the Fermi level in the static crystal's bands, which is crude at 10²¹ per cm³. Phonon drag and polarons are left out, and whether the crystal can be so doped or so heated isn't calculated.", "The remaining notes are on the crystal's structure and ground state.", "A real form can lie above another if it is made at high pressure or temperature. DFT can also misrank two forms, as r²SCAN puts rutile above anatase, and hcp Co above bcc.", "The ground state's two gaps alone don't show whether spin–orbit coupling has inverted the bands."], "caution": "Some of these results are doubtful; see the notes after them.", "values": {"net_doping_per_cm3": [1e+18, 1e+19, 1e+20, 1e+21], "seebeck_coefficient_microvolt_per_K": {"300 K": [-477, -282, -113, -30], "600 K": [-569, -372, -186, -59], "900 K": [-421, -422, -236, -84]}, "seebeck_coefficient_with_scattering_by_density_of_states_microvolt_per_K": {"300 K": [-424, -232, -77, -12], "600 K": [-516, -319, -138, -25], "900 K": [-510, -369, -182, -39]}, "conductivity_over_relaxation_time_1e18_per_ohm_m_s": {"300 K": [0.07, 0.7, 6.7, 55], "600 K": [0.066, 0.66, 6.4, 54], "900 K": [0.12, 0.64, 6.1, 52]}, "undoped_seebeck_coefficient_microvolt_per_K": {"600 K": -427, "900 K": -288}, "undoped_seebeck_coefficient_with_scattering_by_density_of_states_microvolt_per_K": {"600 K": -792, "900 K": -532}, "undoped_conductivity_over_relaxation_time_1e18_per_ohm_m_s": {"600 K": 0.0024, "900 K": 0.09}, "undoped_carriers_of_each_sign_per_cm3": {"600 K": 2.8e+16, "900 K": 1.1e+18}, "fermi_level_above_the_conduction_band_bottom_eV": {"300 K": [-0.08, -0.02, 0.08, 0.36], "600 K": [-0.21, -0.09, 0.05, 0.35], "900 K": [-0.33, -0.19, 0.01, 0.33]}, "conductivity_mass_in_electron_masses": {"300 K": [0.4, 0.41, 0.42, 0.51], "600 K": [0.43, 0.43, 0.44, 0.52], "900 K": [0.45, 0.45, 0.46, 0.54]}, "seebeck_mass_in_electron_masses": {"300 K": [0.88, 0.88, 0.9, 0.99], "600 K": [0.9, 0.9, 0.92, 0.99], "900 K": [0.93, 0.93, 0.94, 0.98]}, "highest_power_factor_over_relaxation_time_1e10_W_per_m_K2_s": {"300 K": 8.6, "600 K": 24, "900 K": 43}, "doping_at_that_power_factor_per_cm3": {"300 K": 8e+19, "600 K": 2e+20, "900 K": 4e+20}, "seebeck_coefficient_at_that_power_factor_microvolt_per_K": {"300 K": -129, "600 K": -131, "900 K": -138}, "gap_of_these_bands_eV": 0.94}, "structure": {"cell": {"a": 5.45}, "sites": [["Rb", "3c", 0, 0.5, 0.5], ["Au", "1a", 0, 0, 0], ["O", "1b", 0.5, 0.5, 0.5]], "relaxed_in": "r²SCAN+rVV10", "starting_structure": "a measured one from the Crystallography Open Database"}, "ground_state": {"method": "r²SCAN+rVV10", "program": "dft", "energy_above_hull_meV_per_atom": 35, "magnetic_order": "none"}, "notes_on_the_results": {"notes": ["The bands are r²SCAN's, corrected by a fit to HSE06's own levels at 49 k-points. Near the edges the fit misses a point that is left out of it by about 2 meV, on average.", "The bands have a gap of 0.94 eV, against a gap of 0.20 eV in r²SCAN with spin–orbit coupling.", "Within 0.3 eV of their bottom, the conduction bands have minima at X (3 valleys). Valleys with a barrier of under 15 meV between them count as one.", "The undoped crystal's own electrons and holes change the coefficient by 10 μV/K or more up to 10¹⁸ per cm³ at 900 K, and the second set's often at heavier doping and lower temperature too. Those values hang on the gap, and on giving electrons and holes the same relaxation time.", "The undoped values hang on the gap, and the coefficient above all on the assumption that electrons and holes have the same relaxation time. At 600 K they hold only for a perfect crystal, since a real one's defects can outnumber so few carriers. At 600 K the coefficient can be tens of μV/K off, since the sums count no state over 18 kT from the Fermi level. At 300 K the gap is too wide for the sums to give them.", "The remaining notes are on the crystal's structure and ground state.", "Another structure of this formula, one built by analogy with a form of Rb₃OCl, in space group Pnma, lies 27 meV per atom below the crystal.", "In r²SCAN+rVV10, a gap as narrow as this crystal's is often half the real one, or less."]}, "run_times": {"this_property": ["r²SCAN single point, 2 runs (5 atoms): 4 s (54 k-points) and 8 s (256 k-points) on 4 vCPUs (AMD EPYC).", "r²SCAN single point with band energies, 3 runs (5 atoms, 128 k-points): from 8 s (bands at 48 k-points) to 8 s (bands at 6 k-points) on 4 vCPUs (AMD EPYC), summing to 24 s.", "r²SCAN+SOC single point with band energies, 3 runs (5 atoms, 108 k-points): from 12 s (bands at 15 k-points) to 25 s (bands at 19 k-points) on 4 vCPUs (Intel Xeon), summing to 51 s.", "r²SCAN+SOC single point with band energies, 2 runs (5 atoms, 108 k-points): 8 s (bands at 75 k-points) and 20 s (bands at 118 k-points) on 16 vCPUs (Intel Xeon).", "Gaussian-process model of a hybrid's correction to the bands, 3 runs: 1 to 2 s each on 4 vCPUs (AMD EPYC), summing to 5 s.", "HSE06+SOC single point with band energies, 2 runs (5 atoms, 54 k-points, light settings): 64 s (bands at 23 k-points) and 78 s (bands at 18 k-points) on 16 vCPUs (Intel Xeon).", "BoltzTraP2, band interpolation and Boltzmann transport (5 atoms, 5 bands, 195 irreducible k-points): 5 s on 4 vCPUs (AMD EPYC).", "BoltzTraP2, band interpolation and search for valleys (5 atoms, 5 bands, 195 irreducible k-points): 3 s on 4 vCPUs (AMD EPYC).", "Together these used 52 vCPU-minutes."]}}